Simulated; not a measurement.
{"formula": "Ba2SbI", "space_group": "R-3m", "property": "band gap", "method": {"name": "HSE06, without phonons or spin–orbit coupling, but for the values that name the coupling", "program": "dft", "known_error": "In our tests on 150 semiconductors to which it gave 1 to 4 eV, HSE06 missed the measured gap by 0.3 eV on average, and was up to about 1 eV too narrow in ionic ones."}, "notes": ["The change that spin–orbit coupling makes to the gap is from HSE06 made self-consistent with it.", "In our tests on 16 gaps under 4 eV, HSE06 with the coupling was 0.2 eV narrower than measured on average, and it can be 1 eV narrower in an ionic crystal.", "Coordinates of k are in the reciprocal axes of the conventional cell."], "structure": {"cell": {"a": 5.051, "c": 24.539}, "sites": [["Ba", "6c", 0, 0, 0.2603], ["Sb", "3a", 0, 0, 0], ["I", "3b", 0, 0, 0.5]], "relaxed_in": "r²SCAN+rVV10", "starting_structure": "a calculated one, made by putting other elements into a structure from the Materials Project or the Crystallography Open Database and relaxing it with the learned potential PET-OMat"}, "values": {"band_gap_eV": 1.53, "gap_type": "indirect", "valence_top_at": "Γ", "conduction_bottom_at": "zone-boundary point k = (0, 0.5, 1)", "least_direct_gap_eV": 1.6, "least_direct_gap_at": "zone-boundary point k = (0, 0.5, 1)", "band_gap_with_spin_orbit_eV": 1.34, "least_direct_gap_with_spin_orbit_eV": 1.49}, "ground_state": {"method": "r²SCAN+rVV10", "program": "dft", "energy_above_hull_meV_per_atom": 0, "band_gap_eV": 1.19, "band_gap_with_spin_orbit_eV": 1.02, "magnetic_order": "none"}, "run_times": {"this_property": ["HSE06 single point with band energies, 2 runs (4 atoms): 9 s (25 k-points, bands at 1 k-point) and 10 s (108 k-points, bands at 2 k-points) on 16 vCPUs (AMD EPYC).", "HSE06+SOC single point with band energies (4 atoms, 25 k-points, bands at 1 k-point): 34 s on 16 vCPUs (AMD EPYC).", "Together these used 14 vCPU-minutes."]}}